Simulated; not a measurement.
{"formula": "Sr5OSe4", "space_group": "I4", "property": "spin–orbit splittings at the band edges", "method": {"name": "r²SCAN with spin–orbit coupling", "program": "dft", "known_error": "In our tests on 11 semiconductors with no atom heavier than tellurium, r²SCAN's split-off energies were typically 5% under the measured ones (in Carrier and Wei, arXiv:cond-mat/0403409), while its gaps are usually too narrow, and its spin splittings have had only one test against measurement (Sakano et al., arXiv:1205.3005)."}, "notes": ["The bands, and so the gap, were made self-consistent with spin–orbit coupling, with no atom moved.", "Coordinates of k are in the reciprocal axes of the conventional cell.", "The remaining notes are on the crystal's structure and ground state.", "The gap in r²SCAN+rVV10 is typically 20 to 30% too narrow, by our tests."], "values": {"r²SCAN_gap_without_the_coupling_eV": 2.83, "r²SCAN_gap_with_the_coupling_eV": 2.71, "valence_top_at": "Γ", "conduction_bottom_at": "zone-boundary point k = (1, 0, 0)", "valence_split_off_energy_eV": 0.36, "valence_spin_splitting_meV": 0, "valence_spin_splitting_coefficient_α_eV_Å": "under 0.05", "conduction_spin_splitting_meV": 0, "conduction_spin_splitting_coefficient_α_eV_Å": "under 0.05"}, "structure": {"cell": {"a": 9.5, "c": 6.189}, "sites": [["Sr", "2a", 0, 0, 0], ["Sr", "8c", 0.0897, 0.2728, 0.441], ["O", "2a", 0, 0, 0.3921], ["Se", "8c", 0.0937, 0.2998, 0.9382]], "relaxed_in": "r²SCAN+rVV10", "starting_structure": "a calculated one from the Alexandria database"}, "ground_state": {"method": "r²SCAN+rVV10", "program": "dft", "energy_above_hull_meV_per_atom": 109, "magnetic_order": "none"}, "notes_on_the_results": {"notes": ["Without the coupling, the valence edge at Γ has three levels within 164 meV. With it, the second pair of levels there lies 89 meV lower than the first, and the third 431 meV lower. That fits one threefold level which the crystal field has split, with a split-off energy of 358 meV, though the levels' orbitals weren't examined.", "Without the coupling, the conduction edge isn't a threefold level that lies clear of the other bands, so it gets no split-off energy.", "Spins at the valence edge: the band's two branches lie within 1 meV of each other. Near Γ they have no splitting that is linear in k, or one with a coefficient under 0.05 eV Å. The fit gives about 0.011, which is too small to be resolved here.", "Spins at the conduction edge: the band's two branches lie within 1 meV of each other. Near the zone-boundary point k = (1, 0, 0) they have no splitting that is linear in k, or one with a coefficient under 0.05 eV Å."]}, "run_times": {"this_property": ["r²SCAN single point, 2 runs (10 atoms): 10 s (32 k-points) and 17 s (160 k-points) on 4 vCPUs (AMD EPYC).", "r²SCAN single point with band energies, 3 runs (10 atoms, 32 k-points): from 16 s (bands at 22 k-points) to 23 s (bands at 45 k-points) on 4 vCPUs (AMD EPYC), summing to 55 s.", "r²SCAN+SOC single point with band energies (10 atoms, 32 k-points, with a search for the band edges over many further k-points): 26 s on 16 vCPUs (AMD EPYC).", "Together these used 12 vCPU-minutes."]}}